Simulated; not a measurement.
{"formula": "Mn2Ti3W(PO4)6", "space_group": "R3", "property": "refractive index and optical absorption", "method": {"name": "r²SCAN+U by independent particles, moved to HSE06's gap, without excitons, local fields, phonons or spin–orbit coupling", "program": "dft", "known_error": "We have no test on magnets, and in our tests on 54 other crystals with direct gaps over 1.2 eV, it missed the refractive index measured below the gap by 3% on average."}, "notes": ["In a magnet one shift for all transitions is crude, and those within an ion's own shell, which colour many such crystals, are missing. If p, d or f levels of W form a band edge, spin–orbit coupling mixes them, which can brighten a weak or forbidden transition, though not one that parity forbids, and can shrink the spread between polarisations.", "Spin–orbit coupling, which is left out, may change the gap and this spectrum.", "The onsets share the error of HSE06's gap. In our tests on 44 magnetic insulators of 3d metals, HSE06 missed the measured gap, mostly an edge of absorption, by 0.7 eV on average, and was usually too wide.", "Coordinates of k are in the reciprocal axes of the conventional cell.", "The remaining notes are on the crystal's structure and ground state.", "The gap in r²SCAN+U may be too narrow, but a U on Mo or W can also open a gap in a crystal that is really a metal.", "The magnetic orders were compared without spin–orbit coupling, which is strong on W, and can change which is lowest.", "r²SCAN+U can choose the wrong magnetic order, or give one to a crystal that really has none."], "caution": "Some of these results are doubtful; see the notes after them.", "values": {"refractive_index_at_long_wavelengths": 1.92, "electronic_permittivity": 3.69, "refractive_index_at_589_nm": 1.77, "refractive_index_at_589_nm_by_polarisation": {"across c": 1.85, "along c": 1.6}, "birefringence_at_long_wavelengths": 0.192, "birefringence_at_589_nm": 0.246, "abbe_number": null, "onset_of_direct_absorption_at_1_per_μm_eV": 1.11, "onset_above_band_gap_eV": 0.03, "onset_of_direct_absorption_at_10_per_μm_eV": 1.88, "direct_absorption_at_589_nm_per_μm": 0.02, "efficiency_of_an_ideal_solar_cell_0.5_μm_thick_by_direct_absorption_percent": 18.6}, "structure": {"cell": {"a": 8.655, "c": 21.036}, "sites": [["Mn", "3a", 0, 0, 0.0006], ["Mn", "3a", 0, 0, 0.4969], ["Ti", "3a", 0, 0, 0.1407], ["Ti", "3a", 0, 0, 0.3503], ["Ti", "3a", 0, 0, 0.645], ["W", "3a", 0, 0, 0.8589], ["P", "9b", 0.0071, 0.2964, 0.2473], ["P", "9b", 0.0397, 0.6707, 0.4149], ["O", "9b", 0.0026, 0.2032, 0.186], ["O", "9b", 0.0224, 0.1959, 0.305], ["O", "9b", 0.0072, 0.8314, 0.4151], ["O", "9b", 0.0245, 0.1959, 0.9257], ["O", "9b", 0.1349, 0.6828, 0.476], ["O", "9b", 0.1519, 0.6763, 0.3568], ["O", "9b", 0.1672, 0.6921, 0.741], ["O", "9b", 0.1708, 0.4872, 0.2443]], "relaxed_in": "r²SCAN+U (U = 1.7 eV on Mn, 1.4 eV on Ti and 3 eV on W)", "starting_structure": "a calculated one from the Materials Project"}, "ground_state": {"method": "r²SCAN+U", "program": "dft", "energy_above_hull_meV_per_atom": 15, "magnetic_order": "ferrimagnetic", "kind_of_order_is_decided_in_this_method": false}, "notes_on_the_results": {"notes": ["Every transition is moved up by 0.15 eV, which makes the least direct gap 1.08 eV, as in HSE06. That is also its band gap.", "The transition across r²SCAN+U's least direct gap, at the zone-boundary point k = (0, 0, 1.5), is forbidden or nearly so: its Kane energy 2|p|²/m is under 0.01 eV. No transition at that point up to 3.0 eV higher has a mean Kane energy of 1 eV.", "Some polarisation reaches 1 per μm at 1.08 eV, and at 1.39 eV all of them do, a spread of 0.31 eV. By axis, it is first reached at 1.39 eV across c and 1.08 eV along c. In between, the strongest absorption falls back to 0.65 per μm, at 1.34 eV.", "Up to 8 eV, the mean ε₂, smoothed by 0.1 eV, has peaks of 1.1 at 1.5 eV, 2.6 at 4.4 eV, 1.5 at 5.1 eV and 1.6 at 6.2 eV.", "Light of 589 nm lies above the direct gap, so the index there is the real part of a complex one, which we haven't tested and which can change fast with the wavelength. The mean index rises by 0.0233 from 656 to 486 nm, for an Abbe number of 33.4, which doesn't count, since the crystal absorbs at or near those wavelengths.", "Sunlight (AM1.5G) offers 44.6 mA/cm² above the band gap of 1.08 eV, of which a film 500 nm thick on a mirror, with no reflection at its front, absorbs 26.2. With only the radiative loss of a perfect absorber with that gap, a film's efficiency would be 18.6%.", "HSE06 can hold up moments and open a false gap in a compound of a 4d or 5d metal that is really a metal, as many ruthenates and molybdates are.", "The remaining notes are on the crystal's structure and ground state.", "The lowest calculated mixture of competing phases rests on the fitted energy of W, with which that metal's compounds are usually off by 0.1 eV for each of its atoms, and seldom by over 0.3. Alloys and other metal-rich compounds of W are left out in r²SCAN+U, and one of them might lower the mixture.", "The magnetic order is undecided, since the lowest states are too close to rank with confidence."]}, "run_times": {"this_property": ["HSE06 single point with band energies, 2 runs (36 atoms, 16 k-points, bands at 2 k-points, spin-polarised): 1.7 to 2.2 min each on 16 vCPUs (AMD EPYC).", "PBEsol+U single point, 2 runs (36 atoms, 9 k-points, spin-polarised): 19 to 21 s each on 4 vCPUs (AMD EPYC).", "PBEsol+U search for the lowest filling of the orbitals (36 atoms, 9 k-points, spin-polarised, light settings): 2.1 min on 4 vCPUs (AMD EPYC).", "r²SCAN+U single point with independent-particle optics (36 atoms, 128 k-points, 260 bands, k·p interpolation between the k-points, spin-polarised): 2.7 min on 16 vCPUs (AMD EPYC).", "r²SCAN+U single point with independent-particle optics (36 atoms, 128 k-points, 1 k-point for the optics, 76 empty bands, spin-polarised): 2.2 min on 16 vCPUs (AMD EPYC).", "Together these used 2.5 vCPU-hours."]}}